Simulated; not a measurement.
{"formula": "LiCrGe2O6", "space_group": "P2_1/c", "property": "the elastic constants, and the bulk, shear and Young's moduli", "method": {"name": "small strains, starting from the crystal as relaxed in optB88-vdW", "program": "VASP 6.6.1", "run_in": "optB88-vdW", "as_run": ["VASP strained the relaxed crystal, in optB88-vdW."], "in_general": "The cell is strained slightly along each independent direction, its atoms are relaxed, and the elastic constants are read from the stresses, in the ground state's own method and magnetic order. The moduli are Hill's means for a dense polycrystal at 0 K. They say how a perfect crystal gives at first, and nothing of when it yields or breaks. Our DFT code, VASP or ABINIT gives the forces and stresses, and our own scripts fit the constants to them. Outside our DFT code they also relax the atoms, and they correct VASP's stress for its cutoff."}, "notes": ["VASP strained the relaxed crystal, in optB88-vdW."], "values": {"bulk_modulus_in_GPa": 106, "shear_modulus_in_GPa": 58, "Young's_modulus_in_GPa": 146}, "structure": {"cell": {"a": 9.636, "b": 8.753, "c": 5.356, "beta": 103.08}, "sites": [["Li", "4e", 0.2421, 0.0119, 0.458], ["Cr", "4e", 0.2485, 0.6601, 0.4563], ["Ge", "4e", 0.0549, 0.158, 0.8293], ["Ge", "4e", 0.4534, 0.1548, 0.2266], ["O", "4e", 0.1137, 0.1824, 0.1688], ["O", "4e", 0.1337, 0.5056, 0.2394], ["O", "4e", 0.1363, 0.667, 0.7374], ["O", "4e", 0.3564, 0.665, 0.1784], ["O", "4e", 0.3812, 0.2039, 0.4958], ["O", "4e", 0.3861, 0.5289, 0.6672]], "relaxed_in": "optB88-vdW", "starting_structure": "a measured one from the Crystallography Open Database"}, "notes_on_the_results": {"notes": ["Elastic constants in GPa (atoms relaxed under strains of about 1%, x along a and y in the plane of a and b): C₁₁ = 191, C₁₂ = 83.1, C₁₃ = 70.2, C₂₂ = 171, C₂₃ = 62.8, C₃₃ = 165, C₄₄ = 56.6, C₅₅ = 66.0, C₆₆ = 64.4, C₁₅ = 8.9, C₂₅ = 2.5, C₃₅ = −5.4, C₄₆ = 4.1.", "A polycrystal, by Hill's mean: bulk modulus 106 GPa, shear modulus 57.5 GPa, Young's modulus 146 GPa, Poisson's ratio 0.27."]}, "run_times": {"this_calculation": ["The learned potential PET-OMat, finite-difference Hessian to precondition DFT's relaxation, 9 runs (40 atoms): 15 to 23 s each on 4 vCPUs (Intel Xeon), summing to 2.9 min.", "VASP, optB88-vdW relaxation in a fixed cell for the elastic constants, 9 runs (40 atoms, 54 k-points, spin-polarised): from 20 min (2 steps) to 55 min (4 steps) on 32 vCPUs, summing to 6.1 h.", "Together these used 195 vCPU-hours."]}}